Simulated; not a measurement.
{"formula": "TiCoRh4Zn2", "space_group": "P4/mmm", "property": "magnetic ground state among collinear orders", "method": {"name": "r²SCAN", "program": "dft", "known_error": "On metals of V to Ni other than oxides and halides in our tests, it told rightly whether a magnet has a net moment or is an antiferromagnet in 82 of 96, made strong magnets' net moments 14% too large on average, and gave moments to 13 of 22 that have no magnetic order. Its competing phases and elements may have used any of our builds. Put on one zero, their energies agreed within 0.13 meV per atom in nine of ten, but about one magnetic run in fifty ended in another state."}, "notes": ["The moments are spins alone, and a site's is that within a sphere whose radius is about 0.4 of its atom's shortest bond.", "r²SCAN puts the magnetic metals Cr, Fe and Co too low in energy beside many of their compounds, so one that has been made can seem unstable, most of all where that element is among its competing phases.", "Plain r²SCAN's moments in the antiferromagnetic metals that we tested were about right where the measured ones are large, but 1 to 2 μB too high where those are about 2 μB or less. Plain r²SCAN also gives moments, small or large, to many metals that have no magnetic order."], "caution": "Some of these results are doubtful; see the notes after them.", "values": {"magnetic_order": "antiferromagnetic", "kind_of_order_is_decided_in_this_method": true, "net_moment_μB_per_formula_unit": 0.0, "site_moments_μB": {"Co": [2.44, -2.44], "Rh": [0.33, -0.33]}, "list_of_orders": [{"order": "parallel spins with another filling of the orbitals", "energy_meV_per_magnetic_atom": -59}, {"order": "the ground state's order (spins opposed in none of the Co–Co pairs at 4.24 Å, all at 5.97 Å and none at 6.00 Å)", "energy_meV_per_magnetic_atom": -33}, {"order": "parallel spins", "energy_meV_per_magnetic_atom": 0}, {"order": "spins opposed in all of the Co–Co pairs at 4.24 Å, all at 5.97 Å and none at 6.00 Å", "energy_meV_per_magnetic_atom": 27}]}, "structure": {"cell": {"a": 4.239, "c": 6.005}, "sites": [["Ti", "1a", 0, 0, 0], ["Co", "1d", 0.5, 0.5, 0.5], ["Rh", "4i", 0, 0.5, 0.2544], ["Zn", "1b", 0, 0, 0.5], ["Zn", "1c", 0.5, 0.5, 0]], "relaxed_in": "r²SCAN", "starting_structure": "a calculated one from the Open Quantum Materials Database"}, "ground_state": {"method": "r²SCAN", "program": "dft", "energy_above_hull_meV_per_atom": 38}, "notes_on_the_results": {"notes": ["By their coarse meshes of k-points, the list's energies can be several meV off.", "Spins are parallel out to 4.24 Å, and opposed in 1/3 of the Co–Co pairs at 6.00 Å and in all at 7.35 Å. The spins form alternating (001) layers, 6.0 Å apart.", "This is the lowest state found from eight collinear starts. The list's distances and energies, per Co, are from rougher runs with fewer k-points, on the structure relaxed from parallel spins. With the two compared states relaxed and with the full k-points, this state lies 32 meV per Co below the state that is the list's zero. The list leaves out further states, from +64 up."]}}